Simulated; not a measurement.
{"title": "CF₃I breaking its C–I bond, on bare 4H-SiC(11-20)", "sort": "an etchant's dissociation", "process": "chemical etching, by neutral molecules or atoms in a vacuum, with no ions, light or solvent", "equation": "the surface + CF₃I(g) → CF₂ (near the surface, with no covalent bond to it) + F (on 1 Si) + I (on 1 C and 1 Si)", "notation": "A star marks an atom that is bound to the rest of the solid, a dot a dangling bond, and (g) one molecule or atom in the gas.", "surface": "bare 4H-SiC(11-20).", "molecules": ["CF₃I, trifluoroiodomethane"], "series": [{"series": "A molecule breaks one of its bonds on a bare surface (the surface: bare 4H-SiC(11-20))", "what_changes": "the etchant", "here": "CF₃I"}, {"series": "A molecule breaks one of its bonds on a bare surface (the etchant: CF₃I)", "what_changes": "the surface and its site", "here": "bare 4H-SiC(11-20)"}], "method": {"slab": "The slab was cut from the bulk crystal, with 7 atomic layers and a bare, relaxed back. The lowest 3 are held. The best arrangements from annealing with the learned potential PET-MAD-S were at most 0.01 eV lower in DFT. For this record DFT relaxed all but the 48 held atoms of the slab's 112 (Si₅₆C₅₆), in a periodic cell of 10.65 by 10.07 Å at 90° (1.07 nm²) that is 27.5 Å high.", "dft": "Plane-wave PAW DFT, with a cutoff of 570 eV (around which the plane waves fade out), a 2×2 mesh of k-points shifted from Γ by 0.5 and 0.5 of a step, Gaussian smearing of 0.01 eV and a dipole correction. Each gas is one molecule in a box, at the same cutoff. Structures were converged on r²SCAN+rVV10's own forces, to 0.03 eV/Å unless a doubt says otherwise, by our optimiser, in which a learned potential only chooses the next point. Each energy is then a single point with a search for lower electronic states, magnetic ones included. The values in HSE06-D3(BJ), rev-vdW-DF2, RPBE and ωB97M-V are such single points on r²SCAN+rVV10's structures, and not those methods' own minima or saddles. RPBE has no dispersion term, so can put a state that dispersion binds, as it does a large adsorbed molecule, far too high.", "search": "Paths were searched with the potential PET-MAD (PET-MAD-S 1.6, learned from r²SCAN without spin), with D3(BJ) added. From 6 choices of reacting atoms it relaxed 94 poses with the bonds half made, tried to climb from 17 of them to saddles, and drove the bonds from 10 other starts, and found 8 paths, repeats included. The choices were of these sorts: with only I drawn to Si; with I drawn to Si and C to C; with I drawn to Si and C to Si. 4 of the lowest paths were then tried in DFT. The record gives one that runs downhill from the gas if there is one, and otherwise the lowest, preferring those without side reactions. Each saddle has a negative curvature in DFT, and was followed down on both sides. A lower path, or another reaction altogether, may exist. Any barrier between the gas and the path's start wasn't searched for in DFT. Beside those counts, a second search from 33 new starts, with another learned potential, offered DFT two further paths. The lowest product was sought from poses of the whole gas, and then by 635 relaxations in another learned potential, with the fragments set down at random sites or as in like cases' products. DFT relaxed 3 of the forms that those searches gave. The times that are listed leave out those searches' runs on the potentials.", "zero_point_terms": "They are harmonic, from the vibrations of 12 atoms at and around the reacting bonds, with all the others held.", "warnings": "The optimiser's points go through the program's interface for dynamics, which can warn of a trajectory's energy whenever the search jumps to an unrelated structure. A real change of electronic state at a given structure shows against its single point, and is then listed as a doubt."}, "known_errors": ["This sort of step hasn't been checked against measurements. Where 17 saddles from the same search were set against experiments, mostly for small molecules on silicon and metals, r²SCAN+rVV10's energy from the gas was off by 0.38 eV on average (70% of their mean size), and too low in 16.", "In a random 44 steps with a whole barrier, a harder search from another seed moved that by a mean 0.04 eV (3%), and lowered no highest saddle by over 0.05 eV, but in two it found only a barrier 0.3 or 0.5 eV (5 or 48%) higher. Of eight with a partial or stray path, it lowered one by 1.05 eV (75% of those barriers' mean). Of 11 with no barrier, it gave a saddle in one. ", "Energies are electronic ones, extrapolated to no smearing, with no zero-point, thermal or entropy terms and no spin–orbit coupling. They hold for this slab and coverage, and the slab's size wasn't varied for this case.", "The usual search tries only some starts, at nearby pairs of sites, so for a dissociation it can miss a much easier route, such as an attack from another side or by a farther atom."], "doubts": ["Some of these results are doubtful; see the notes after them."], "reacting_bonds": {"mechanism_searched": "One C–I bond parts. The halves were drawn towards open atoms of the surface, but are free to end anywhere, or to part further.", "site_and_mechanism": "with I drawn to Si and C to C", "bonds_to_break": ["I117–C113"], "pairs_that_the_search_drew_together": ["Si97–I117", "C111–C113"]}, "outcome": "One saddle was found on the path. The lowest product found with no other bond of the gas parted is CF₃ (on 1 C) + I (on 1 Si).", "values": [{"quantity": "barrier", "definition": "The energy of the saddle less that of the path's start.", "eV": {"r²SCAN+rVV10": 0.31, "HSE06-D3(BJ)": 0.46, "rev-vdW-DF2": 0.29, "RPBE": 0.54, "ωB97M-V": 0.43}, "agreement": "The slab's 4 methods with dispersion span 0.17 eV, or 55% of r²SCAN+rVV10's value.", "zero_point_term_to_add_eV": {"r²SCAN+rVV10": -0.05}}, {"quantity": "saddle's energy from the gas", "definition": "The energy of the saddle less that of the reactants apart. It's negative where the saddle lies below the gas's level.", "eV": {"r²SCAN+rVV10": -0.72, "HSE06-D3(BJ)": -0.7, "rev-vdW-DF2": -0.71, "RPBE": 0.27, "ωB97M-V": -0.43}, "agreement": "The slab's 4 methods with dispersion agree on the sign, and span 0.29 eV, or 40% of r²SCAN+rVV10's value. RPBE, without dispersion, has the opposite sign to r²SCAN+rVV10.", "zero_point_term_to_add_eV": {"r²SCAN+rVV10": -0.04}}, {"quantity": "reverse barrier", "definition": "The energy of the saddle less that of the path's end.", "eV": {"r²SCAN+rVV10": 0.81, "HSE06-D3(BJ)": 0.95, "rev-vdW-DF2": 0.78, "RPBE": 0.95, "ωB97M-V": 1.31}, "agreement": "The slab's 4 methods with dispersion span 0.53 eV, or 65% of r²SCAN+rVV10's value.", "zero_point_term_to_add_eV": {"r²SCAN+rVV10": 0.03}}, {"quantity": "adsorption energy", "definition": "The energy of the path's start less that of the reactants apart. It's negative where the gas binds, before it reacts. Only places near the reacting sites were searched.", "eV": {"r²SCAN+rVV10": -1.03, "HSE06-D3(BJ)": -1.16, "rev-vdW-DF2": -1.0, "RPBE": -0.28, "ωB97M-V": -0.86}, "agreement": "The slab's 4 methods with dispersion agree on the sign, and span 0.30 eV, or 29% of r²SCAN+rVV10's value. RPBE, without dispersion, has the same sign as r²SCAN+rVV10.", "zero_point_term_to_add_eV": {"r²SCAN+rVV10": 0.01}}, {"quantity": "reaction energy", "definition": "The energy of the path's end less that of the reactants apart. It's negative where the step releases energy. The product is the minimum in which this path ends, and may not be the lowest.", "eV": {"r²SCAN+rVV10": -1.53, "HSE06-D3(BJ)": -1.64, "rev-vdW-DF2": -1.5, "RPBE": -0.68, "ωB97M-V": -1.73}, "agreement": "The slab's 4 methods with dispersion agree on the sign, and span 0.23 eV, or 15% of r²SCAN+rVV10's value. RPBE, without dispersion, has the same sign as r²SCAN+rVV10.", "zero_point_term_to_add_eV": {"r²SCAN+rVV10": -0.07}}, {"quantity": "reaction energy to the lowest product found", "definition": "The energy of the same bond's splitting, to the lowest product of a separate search over sites and conformers, which a learned potential proposed and DFT relaxed. No path to that product was calculated. This case's series take this value. In it C113 is bonded to F115, F116, F114 and C111; I117 is bonded to Si103.", "eV": {"r²SCAN+rVV10": -3.28, "HSE06-D3(BJ)": -3.41, "rev-vdW-DF2": -3.03, "RPBE": -1.86, "ωB97M-V": -3.47}, "agreement": "The slab's 4 methods with dispersion agree on the sign, and span 0.44 eV, or 13% of r²SCAN+rVV10's value. RPBE, without dispersion, has the same sign as r²SCAN+rVV10."}], "rate_constants": {"about": "log₁₀ of rates in s⁻¹ over one saddle at one site, by harmonic transition-state theory. Each takes its method's energies, and r²SCAN+rVV10's quantum vibrations of the atoms that the zero-point terms cover, with those under 50 cm⁻¹ raised to that. The spread is that of the methods with dispersion. It isn't the whole error, since tunnelling, other paths, anharmonic motion and the other atoms' entropy are left out. None is given where a barrier is too low for the theory, or from a molecule that the method binds by under 3kT. They haven't been checked against measurements, and aren't rates of growth or etching.", "tables": [{"of": "From the gas over the saddle. It's for a free site and an ideal gas at 1 Torr, and holds while adsorbed molecules mostly desorb again. None is given where they would mostly fill the site.", "rates": [{"celsius": 600, "log10_per_second": {"r²SCAN+rVV10": null, "HSE06-D3(BJ)": null, "rev-vdW-DF2": null, "RPBE": -0.5, "ωB97M-V": 3.5}}]}, {"of": "From the path's start over the saddle. The molecule can desorb instead, so this doesn't rank gases by how readily they react.", "rates": [{"celsius": 25, "log10_per_second": {"r²SCAN+rVV10": 7.6, "HSE06-D3(BJ)": 5.0, "rev-vdW-DF2": 8.0, "RPBE": 3.7, "ωB97M-V": 5.5}, "spread_in_decades": 3.0}, {"celsius": 250, "log10_per_second": {"r²SCAN+rVV10": 9.6, "HSE06-D3(BJ)": 8.2, "rev-vdW-DF2": 9.8, "RPBE": 7.4, "ωB97M-V": 8.4}, "spread_in_decades": 1.6}, {"celsius": 600, "log10_per_second": {"r²SCAN+rVV10": 10.7, "HSE06-D3(BJ)": 9.9, "rev-vdW-DF2": 10.9, "RPBE": 9.4, "ωB97M-V": 10.0}, "spread_in_decades": 1.0}]}, {"of": "Backwards from the path's end over the saddle.", "rates": [{"celsius": 25, "log10_per_second": {"r²SCAN+rVV10": -3.1, "HSE06-D3(BJ)": -5.4, "rev-vdW-DF2": -2.6, "RPBE": -5.4, "ωB97M-V": -11.4}, "spread_in_decades": 8.8}, {"celsius": 250, "log10_per_second": {"r²SCAN+rVV10": 2.8, "HSE06-D3(BJ)": 1.5, "rev-vdW-DF2": 3.1, "RPBE": 1.5, "ωB97M-V": -1.9}, "spread_in_decades": 5.0}, {"celsius": 600, "log10_per_second": {"r²SCAN+rVV10": 6.0, "HSE06-D3(BJ)": 5.2, "rev-vdW-DF2": 6.1, "RPBE": 5.2, "ωB97M-V": 3.1}, "spread_in_decades": 3.0}]}]}, "states": {"about": "All of these are r²SCAN+rVV10's, unless a key names another method. An atom's number is its place in the cell, and a bonded neighbour is any atom within about 1.3 times the sum of the covalent radii, which at a saddle can be a mere contact. Energies count from the surface before the step, with any arriving gas far away. An imaginary wavenumber is from DFT's curvature along a direction that the optimiser's model gave, so its size is a lower limit. A slab's gap and edges are those of the whole thin slab at its k-points, surface states and underside included, so they aren't the material's own. Those points omit Γ, so they can overstate even the slab's gap, and serve only to compare states. Where a molecule has no bound empty level, its LUMO is a state of its box. The dipole is the whole cell's, and is positive where its positive end is on top.", "in_order": [{"state": "the surface before the step", "is": "a minimum", "bonded_neighbours_Å": {"Si97": "C105 1.76, C112 1.77, C95 1.85", "C111": "Si103 1.75, Si98 1.77, Si82 1.84"}, "bader_charges_e": {"Si97": 2.76, "C111": -2.74}, "gap_eV": {"r²SCAN+rVV10": 1.4, "HSE06-D3(BJ)": 1.97}, "band_edges_from_the_vacuum_eV": {"r²SCAN+rVV10": {"highest_filled": -5.71, "lowest_empty": -4.3}, "HSE06-D3(BJ)": {"highest_filled": -6.03, "lowest_empty": -4.05}}, "dipole_e_Å": 0.0}, {"state": "the arriving gas", "is": "a molecule of CIF₃", "lengths_Å": {"I117–C113": 2.16}, "bonded_neighbours_Å": {"C113": "F116 1.33, F115 1.33, F114 1.33, I117 2.16", "I117": "C113 2.16"}, "bader_charges_e": {"C113": 1.86, "I117": 0.13}, "homo_lumo_gap_eV": {"r²SCAN+rVV10": 4.68, "HSE06-D3(BJ)": 5.56}}, {"state": "the path's start", "is": "a minimum", "energy_eV": -1.03, "lengths_Å": {"I117–C113": 2.25, "Si97–I117": 2.72, "C111–C113": 4.06}, "bonded_neighbours_Å": {"Si97": "C105 1.79, C112 1.80, C95 1.89, I117 2.72", "C111": "Si103 1.74, Si98 1.77, Si82 1.84", "C113": "F115 1.33, F114 1.33, F116 1.34, I117 2.25", "I117": "C113 2.25, Si97 2.72"}, "bader_charges_e": {"Si97": 2.73, "C111": -2.74, "C113": 1.8, "I117": 0.15, "sum over the atoms from the gas": -0.07}, "gap_eV": {"r²SCAN+rVV10": 1.41, "HSE06-D3(BJ)": 1.98}, "dipole_e_Å": 0.11}, {"state": "the saddle", "is": "a saddle", "energy_eV": -0.72, "lengths_Å": {"I117–C113": 2.39, "Si97–I117": 2.63, "C111–C113": 3.53}, "imaginary_wavenumber_per_cm": 212, "bonded_neighbours_Å": {"Si97": "C105 1.78, C112 1.79, C95 1.89, I117 2.63", "C111": "Si103 1.74, Si98 1.76, Si82 1.84", "C113": "F115 1.31, F114 1.31, F116 1.56, I117 2.39", "I117": "C113 2.39, Si97 2.63"}, "bader_charges_e": {"Si97": 2.77, "C111": -2.74, "C113": 1.58, "I117": 0.12, "sum over the atoms from the gas": -0.33}, "gap_eV": {"r²SCAN+rVV10": 1.4, "HSE06-D3(BJ)": 1.98}, "dipole_e_Å": 0.28, "other_bonds_since_the_reactants": "Si101–F116 formed"}, {"state": "the path's end", "is": "a minimum", "energy_eV": -1.53, "lengths_Å": {"I117–C113": 2.96, "Si97–I117": 3.1, "C111–C113": 3.61}, "bonded_neighbours_Å": {"Si97": "C105 1.76, C112 1.80, C95 1.88, I117 3.10", "C111": "Si103 1.74, Si98 1.76, Si82 1.83", "C113": "F114 1.29, F115 1.29", "I117": "C107 2.18, Si97 3.10"}, "bader_charges_e": {"Si97": 2.7, "C111": -2.74, "C113": 1.4, "I117": 0.19, "sum over the atoms from the gas": -0.65}, "gap_eV": {"r²SCAN+rVV10": 1.33, "HSE06-D3(BJ)": 1.9}, "dipole_e_Å": 0.28, "other_bonds_since_the_reactants": "Si101–F116 and C107–I117 formed, and C113–F116 parted"}]}, "structures": {"about": "Positions in Å of the reacting groups and the atoms that hold them, with the vacuum along +z. The minima and saddles are r²SCAN+rVV10's. The slab is periodic in its plane, so two bonded atoms may be printed a cell apart.", "the path's start": "Si82 7.98 10.07 13.75; C95 6.22 10.70 13.75; Si97 5.21 10.00 15.19; Si98 10.50 9.94 15.04; Si101 6.91 7.45 15.04; Si103 9.09 12.48 14.99; C105 5.34 8.22 15.31; C107 5.30 13.23 15.31; C111 8.94 10.75 15.17; C112 3.57 10.75 15.17; C113 6.85 9.63 18.47; F114 7.49 10.04 19.56; F115 5.82 8.88 18.83; F116 7.69 8.88 17.74; I117 6.18 11.43 17.28", "the saddle": "Si82 7.98 10.07 13.74; C95 6.22 10.69 13.72; Si97 5.19 9.98 15.14; Si98 10.52 9.94 15.03; Si101 6.95 7.52 15.17; Si103 9.10 12.49 14.98; C105 5.31 8.21 15.29; C107 5.30 13.21 15.34; C111 8.96 10.76 15.14; C112 3.56 10.74 15.15; C113 7.20 9.36 17.86; F114 8.29 9.53 18.56; F115 6.36 8.59 18.51; F116 7.72 8.42 16.74; I117 6.29 11.42 17.04", "the path's end": "Si82 7.99 10.05 13.76; C95 6.22 10.70 13.75; Si97 5.19 9.95 15.13; Si98 10.51 9.94 15.04; Si101 7.05 7.54 15.28; Si103 9.07 12.48 15.01; C105 5.35 8.20 15.28; C107 5.27 13.27 15.30; C111 8.95 10.74 15.16; C112 3.58 10.74 15.18; C113 7.74 10.20 18.52; F114 9.00 9.93 18.52; F115 7.15 9.22 19.13; F116 7.77 8.11 16.60; I117 6.26 12.23 16.94"}, "notes_on_the_results": {"doubts": ["By the path's end, C113–F116 parted too. The search didn't ask for that, and the energies include it."]}, "run_times": ["search for the step's paths with the learned potential PET-MAD and D3(BJ) (117 atoms): 3,825 s on 16 vCPUs (AMD EPYC).", "starts for a second search with the learned potential PET-MAD and D3(BJ) (117 atoms): 395 s on 8 vCPUs (AMD EPYC).", "searches for saddles and their ends with a learned potential, and not DFT (117 atoms): 126 s on one shared H100.", "single points on a second search's paths with the learned potential PET-MAD and D3(BJ) (117 atoms): 44 s on 4 vCPUs (AMD EPYC).", "r²SCAN+rVV10 relaxation, with the learned potential PET-MAD choosing the steps, 7 runs (112 to 117 atoms): 108 to 144 s each on 16 vCPUs (AMD EPYC, AMD EPYC 9755, Intel Xeon).", "r²SCAN+rVV10 single point, with a search for lower electronic states, 10 runs (112 to 117 atoms): 89 to 348 s each on 16 vCPUs (AMD EPYC, AMD EPYC 9755, Intel Xeon, Intel Xeon 6975P-C).", "r²SCAN+rVV10 relaxation of a molecule in the DFT code, with the learned potential PET-MAD choosing the steps (5 atoms): 33 s on 8 vCPUs (Intel Xeon).", "r²SCAN+rVV10 single point of a molecule in the DFT code, with a search for lower electronic states (5 atoms): 36 s on 8 vCPUs (Intel Xeon).", "r²SCAN+rVV10 search for saddles and their ends in the DFT code, with the learned potential PET-MAD choosing the steps (117 atoms): 1,569 s on 16 vCPUs (Intel Xeon).", "rev-vdW-DF2 single point, with a search for lower electronic states, 2 runs (112 to 117 atoms): 63 to 124 s each on 16 vCPUs (AMD EPYC, Intel Xeon 6975P-C).", "RPBE single point, with a search for lower electronic states, 2 runs (112 to 117 atoms): 43 to 87 s each on 16 vCPUs (AMD EPYC, Intel Xeon 6975P-C).", "HSE06-D3(BJ) single point, with a search for lower electronic states, 2 runs (112 to 117 atoms): 19 to 20 s each on one H100.", "ωB97M-V single point, with a search for lower electronic states, 2 runs (112 to 117 atoms): 46 to 54 s each on one H100.", "rev-vdW-DF2 single point of a molecule in the DFT code, with a search for lower electronic states (5 atoms): 27 s on 8 vCPUs (AMD EPYC).", "RPBE single point of a molecule in the DFT code, with a search for lower electronic states (5 atoms): 19 s on 8 vCPUs (AMD EPYC).", "HSE06-D3(BJ) single point of a molecule in the DFT code, with a search for lower electronic states (5 atoms): 36 s on 8 vCPUs (AMD EPYC).", "ωB97M-V single point of a molecule in the DFT code, with a search for lower electronic states (5 atoms): 77 s on 8 vCPUs (AMD EPYC).", "rev-vdW-DF2 single points on 3 structures in the DFT code, with a search for lower electronic states (117 atoms): 378 s on 16 vCPUs (AMD EPYC 9755).", "RPBE single points on 3 structures in the DFT code, with a search for lower electronic states (117 atoms): 360 s on 16 vCPUs (AMD EPYC 9755).", "HSE06-D3(BJ) single points on 3 structures in the DFT code, with a search for lower electronic states (117 atoms): 69 s on one H100.", "ωB97M-V single points on 3 structures in the DFT code, with a search for lower electronic states (117 atoms): 153 s on one H100.", "r²SCAN+rVV10 force constants by finite differences in the DFT code, 4 runs (112 to 117 atoms): 725 to 1,626 s each on 16 vCPUs (AMD EPYC 9755, Intel Xeon 6975P-C).", "r²SCAN+rVV10 force constants by finite differences in the DFT code (5 atoms): 164 s on 8 vCPUs (AMD EPYC)."]}